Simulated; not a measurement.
{"formula": "Pa2Os2In", "space_group": "P4/mbm", "property": "optical response and colour of a metal", "method": {"name": "r²SCAN", "program": "dft", "known_error": "In our tests on 21 metals, its reflectance near 633 nm missed the measured one by 4 percentage points in the median, but by 19 to 28 in copper, TiN and AuAl₂, and in an earlier test by 38 in VN."}, "notes": ["The spectrum is that of independent particles, without local fields or spin–orbit coupling. The free electrons' damping isn't calculated, but taken as 0.1 eV. The transitions between bands are smeared by 0.1 eV, and their lifetimes, which would smooth peaks and dips, are left out.", "A reflectance is a flat surface's at normal incidence, and the colour is that of its mirror reflection in daylight. They and ε are means over polarisations. The film is free-standing and has that mean ε, and the sunlight is AM1.5G. The sphere is far smaller than the wavelength, and a value for a range is a mean over photon energy.", "Correlation, which makes the electrons of a narrow f band heavier, is left out, so the real plasma energies are probably lower. r²SCAN misplaces the f levels of Pa, so the transitions from or to them are unreliable.", "The lowest plasmon is taken as the first energy at which ε₁ rises through zero with an ε₂ under 2, or under 5 if that zero is sharp. The strongest peak of energy loss can lie far higher. Over 8 eV ε₁ often grazes zero, so the plasmon can be many eV wide, and another zero could have counted. Its energy hasn't been tested against measurement.", "The remaining notes are on the crystal's structure and ground state.", "Few compounds of Pa have been made, so a missing competing phase is likelier than usual.", "DFT can miss strong correlation in the 5f bands of protactinium, so the real states at the Fermi level may be quite different."], "values": {"unscreened_plasma_energy_of_free_electrons_eV": 3.3, "least_unscreened_plasma_energy_over_polarisations_eV": 3.0, "polarisation_of_plasmon_and_onset": "along c", "lowest_plasmon_eV": 16.22, "interband_onset_eV": null, "reflectance_percent": {"450 nm": 61, "550 nm": 59, "633 nm": 64, "650 nm": 64}, "permittivity_at_633_nm": {"ε1": -5.2, "ε2": 32}, "interband_ε2": {"0.5 eV": 109, "0.75 eV": 72, "1 eV": 54, "1.25 eV": 50, "1.5 eV": 41, "2 eV": 30, "3 eV": 22, "5 eV": 13}, "plasmonic_quality_−ε1/ε2_at_633_nm": 0.16, "colour_CIELAB": {"L*": 82, "a*": 3, "b*": 0, "C*": 3}, "sunlight_absorbed_by_an_opaque_piece_percent": 36, "daylight_through_a_10_nm_film_percent": 15, "width_of_hyperbolic_range_eV": 0.0, "absorption_of_a_small_sphere_in_water_um2_per_um3": {"400 to 700 nm": 10, "700 to 1350 nm": 3.1}, "mean_interband_ε2_from_800_to_2500_nm": 61}, "structure": {"cell": {"a": 7.659, "c": 3.576}, "sites": [["Pa", "4g", 0.1662, 0.6662, 0], ["Os", "4h", 0.3634, 0.8634, 0.5], ["In", "2b", 0, 0, 0.5]], "relaxed_in": "r²SCAN", "starting_structure": "a calculated one, made by putting other elements into a structure from the Materials Project or the Crystallography Open Database and relaxing it with the learned potential PET-OMat"}, "ground_state": {"method": "r²SCAN", "program": "dft", "energy_above_hull_meV_per_atom": 8, "magnetic_order": "none"}, "notes_on_the_results": {"notes": ["The free electrons' plasma energy is 3.30 eV (3.0 across c and 3.8 along c). The plasmon is given for light polarised along c, where the crystal conducts best. That polarisation's ε₁ first rises through zero at 0.93 eV, but with an ε₂ of 63 that is too damped to count as a plasmon. The lowest zero that is sharp, or has little loss, is the plasmon at 16.22 eV.", "For light polarised along c, the ε₂ of the transitions between bands is already over 1 at 0.3 eV, the lowest energy that is looked at, so no onset is given. A clear window, in which it stays under 1 just above the plasmon, is looked for only where the plasmon lies under 5 eV.", "The absorption of a small sphere of it in water has no strong, clear peak between 0.5 and 5 eV, but rises to 43 μm² per μm³ by 5 eV. The sphere's plasmon needs ε₁ near −3.5 and a small ε₂.", "From 1.19 eV to 1.71 eV, ε₁ is negative for one polarisation and positive for another, and that is the widest of several such stretches. But to count as hyperbolic it has to be larger in size than ε₂ in both, and no such range is 0.05 eV wide. Within that stretch it comes nearest at 1.52 eV, where ε is 6.0 + 41i across c and −10 + 41i along c."]}, "run_times": {"this_property": ["r²SCAN single point with independent-particle optics (10 atoms, 300 k-points, 150-point k-mesh for the optics, 200 bands, k·p interpolation between the k-points): 63 s on 4 vCPUs (AMD EPYC)."]}}